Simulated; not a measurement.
{"formula": "Nb4Al", "space_group": "Fmmm", "property": "orbital make-up of the electronic states", "method": {"name": "r²SCAN, with Löwdin's projections of the states", "program": "our DFT code", "known_error": "In our tests on 61 crystals, our DFT code and VASP agreed within 0.05 eV on a centre and 1 point on a share nine times in ten, but another choice of orbitals often changes a share by 10 to 60% of itself, and typically moves a centre by 0.1 eV, or by 0.3 for an early metal's d and 0.7 for a metal's p."}, "notes": ["Our DFT code projects the states on free atoms' orbitals, made orthogonal by Löwdin's method, and our own script averages over energy, so counts and shares are approximate.", "A shell's centre is the mean energy of the middle 80% of its filled states, over all its element's atoms, and its marks are the means around their 10% and 90% points. Its count includes its share of the bonds, so a formally empty shell has one too.", "Energies are from the Fermi level, and states are counted down to −17 eV. A shell may have gaps between its marks, so its centre is a mean and needn't be a level. Weight in a distant band can pull a mark far out, and the centre too.", "Densities of states are of both spins, and are converged to about 5%, except beside narrow peaks and in dips. Those at the Fermi level are averaged over about 0.1 eV, so beside a steep edge they take in its tail.", "The rest of the states lies in shells that aren't named, such as most elements' outer s, or in no orbital, as between the atoms. Most metals' empty p shells aren't projected on, so their neighbours' counts and shares take in part of that weight."], "values": {"filled_shells": {"Nb 4d": {"electrons_per_atom": 4.3, "centre_eV": -1.72, "lower_mark_eV": -3.4, "upper_mark_eV": -0.3}, "Al 3p": {"electrons_per_atom": 2.1, "centre_eV": -3.23, "lower_mark_eV": -6.8, "upper_mark_eV": -0.7}}, "states_at_the_fermi_level_per_eV_per_atom": 0.84, "mean_states_per_eV_per_atom_in_ranges_from_the_fermi_level": {"−1.5 to 0 eV": 1.23, "−0.3 to 0 eV": 1.12, "0 to 0.3 eV": 0.8, "0 to 1.5 eV": 0.57}, "shares_at_the_fermi_level_percent": {"Nb 4d": 81, "Al 3p": 6, "the rest": 14}, "states_at_the_fermi_level_per_eV_per_atom_of_its_element": {"Nb 4d": 0.85, "Al 3p": 0.24}}, "structure": {"cell": {"a": 3.404, "b": 4.445, "c": 23.198}, "sites": [["Nb", "8i", 0, 0, 0.1991], ["Nb", "8i", 0, 0, 0.4044], ["Al", "4a", 0, 0, 0]], "relaxed_in": "r²SCAN", "starting_structure": "a calculated one from the Alexandria database"}, "ground_state": {"method": "r²SCAN", "program": "our DFT code", "energy_above_hull_meV_per_atom": 84, "magnetic_order": "none"}, "notes_on_the_results": {"notes": ["Within 1.5 eV of the Fermi level the density of states, per eV and atom and averaged over about 0.1 eV, is highest (1.47) at −0.40 eV. Within 1.5 eV of the Fermi level it is lowest (0.46) at +0.75 eV."]}, "run_times": {"this_property": ["Our DFT code, r²SCAN single point with density of states (5 atoms, 13×13×13 k-mesh, 24×24×24 k-mesh for the density of states): 27 s on 16 vCPUs (AMD EPYC)."]}}